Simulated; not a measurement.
{"formula": "Cr3AsN", "space_group": "I4/mcm", "property": "relaxed structure and formation energy", "method": {"name": "r²SCAN", "program": "dft", "known_error": "On magnetic metals in our tests, it missed measured formation enthalpies by 0.08 eV per atom and volumes by 2% on average. Its competing phases and elements may have used any of our builds. Put on one zero, their energies agreed within 0.13 meV per atom in nine of ten, but about one magnetic run in fifty ended in another state."}, "notes": ["A learned potential took the relaxation's first steps, and DFT finished it. No distortion of lower symmetry was looked for, except any that an order of spins or orbitals brings, so the crystal may be unstable against one.", "The hull is built from a list of measured and predicted phases of these elements, in the same method. Most of those were relaxed by a learned potential and then loosely by DFT, which in a few left the potential's cell as it was.", "In our tests the cohesive energies of 22 transition metals missed by 0.4 eV per atom on average, and a compound carries its elements' errors in proportion.", "The states at the Fermi level are averaged over about 0.1 eV.", "A label such as Cr1 counts that element's sites, in the structure's order.", "A real form can lie above another if it is made at high pressure or temperature. DFT can also misrank two forms, as r²SCAN puts rutile above anatase, and hcp Co above bcc.", "r²SCAN can give a metal moments that are too large, or that the real one lacks, and can choose the wrong order.", "r²SCAN's large moments on Cr made several metals' volumes over 5% too large in our tests.", "r²SCAN puts the magnetic metals Cr, Fe and Co too low in energy beside many of their compounds, so this crystal's energy above the hull may be too high."], "caution": "Some of these results are doubtful; see the notes after them.", "values": {"formation_energy_eV_per_atom": -0.369, "energy_above_hull_meV_per_atom": 137, "cohesive_energy_eV_per_atom": 3.99, "band_gap_eV": 0.0, "states_at_fermi_level_per_eV_per_atom": 0.53, "unenhanced_sommerfeld_coefficient_mJ_per_K2_per_mol_of_atoms": 1.24, "density_g_per_cm3": 6.83, "volume_Å3_per_atom": 11.9, "magnetic_order": "ferrimagnetic", "kind_of_order_is_decided_in_this_method": false, "net_moment_μB_per_formula_unit": 1.07, "dimensions_of_bonding": 3, "is_polar": false, "nearest_neighbours_Å": {"Cr–N": 1.98, "Cr–As": 2.46}, "neighbours": {"Cr1": "2 N at 2.07 Å (180° apart), 4 As at 2.68 Å and 8 Cr at 2.87 Å [CrN₂As₄ octahedron]", "Cr2": "2 N at 1.98 Å (146° apart), 2 As at 2.46 Å and 9 Cr (1 at 2.63, 4 at 2.80 and 4 at 2.87 Å) [2 more As at 3.23 Å]", "As": "8 Cr (4 at 2.46 and 4 at 2.68 Å)", "N": "6 Cr (4 at 1.98 and 2 at 2.07 Å)"}, "lowest_mixture_of_other_formulas": [{"formula": "CrAs", "space_group": "P6_3/mmc", "share_of_atoms": 0.4, "formation_energy_eV_per_atom": -0.404, "structure_is_from": "the Materials Project"}, {"formula": "CrN", "space_group": "Fm-3m", "share_of_atoms": 0.4, "formation_energy_eV_per_atom": -0.862, "structure_is_from": "the Materials Project"}, {"formula": "Cr", "share_of_atoms": 0.2}], "energy_above_that_mixture_meV_per_atom": 137}, "measured": ["Measured at an unlisted temperature: a = 5.360 Å and c = 8.066 Å (Monatshefte für Chemie 99, 2444, 1968; COD 1534292). The relaxed volume is 2.7% larger. In the measured cell, the relaxed fractional coordinates put every atom within 0.09 Å of its measured place.", "Measured: volume 11.59 Å³/atom (diffraction)."], "structure": {"cell": {"a": 5.357, "c": 8.293}, "sites": [["Cr", "4a", 0, 0, 0.25], ["Cr", "8h", 0.1737, 0.6737, 0], ["As", "4b", 0, 0.5, 0.25], ["N", "4c", 0, 0, 0]], "relaxed_in": "r²SCAN", "before_relaxation": {"source": "a measured one from the Crystallography Open Database", "space_group": "I4/mcm", "cell": {"a": 5.36, "c": 8.066}, "sites": [["Cr", "4a", 0, 0, 0.25], ["Cr", "8h", 0.185, 0.685, 0], ["As", "4b", 0, 0.5, 0.25], ["N", "4c", 0, 0, 0]]}}, "notes_on_the_results": {"notes": ["Through its 4 As and 2 N, Cr1 shares edges with 12 Cr, and corners with 14 Cr (Cr–N/As–Cr 112 to 180°). Through its 2 As and 2 N, Cr2 shares edges with 5 Cr, and corners with 14 Cr (Cr–N/As–Cr 90 to 180°).", "The formation energy is relative to antiferromagnetic bcc Cr, black As (not its usual form) and N₂ molecules.", "Another structure of this formula, one built by analogy in space group Cmcm, lies 26 meV per atom below the crystal. That structure has a formation energy of −0.395 eV per atom and 12.6 Å³ per atom, and is listed with 10 atoms in its primitive cell. On its own mesh of k-points, that structure's gap is zero in r²SCAN (a full calculation may find another magnetic order, and a gap that differs by about 1 eV).", "The magnetic order is undecided, since the lowest states are too close to rank with confidence."]}, "run_times": {"relaxation_and_ground_state": ["r²SCAN single point, 21 runs (10 atoms): from 9 s (75 k-points, spin-polarised) to 39 s (432 k-points, spin-polarised, light settings) on 4 vCPUs (AMD EPYC), summing to 7.7 min.", "r²SCAN single point, 18 runs (spin-polarised): from 8 s (20 atoms, 216 k-points, light settings) to 36 s (20 atoms, 392 k-points) on 16 vCPUs (AMD EPYC), summing to 4.8 min.", "r²SCAN relaxation, 14 runs (spin-polarised): from 11 s (10 atoms, 7×7×7 k-mesh, 7 steps) to 57 s (20 atoms, 245 k-points, 9 steps) on 16 vCPUs, summing to 6.8 min.", "r²SCAN single point (20 atoms, 216 k-points, spin-polarised, light settings): 58 s on 16 vCPUs (Intel Xeon).", "r²SCAN relaxation (10 atoms, 7×7×7 k-mesh, spin-polarised, 18 steps): 3.6 min on 16 vCPUs (AMD EPYC).", "r²SCAN single point with band energies (10 atoms, 9×9×9 k-mesh, bands at 163 k-points, spin-polarised): 16 s on 16 vCPUs (AMD EPYC).", "Together these used 4.9 vCPU-hours."]}}